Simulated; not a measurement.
{"formula": "Be3Al2Si6O18", "space_group": "P6/mcc", "property": "relaxed structure and ground state", "method": {"name": "BLYP", "program": "dft", "in_general": "The crystal is relaxed with density functional theory in a plane-wave PAW code, using BLYP, a GGA functional, with spin. DFT starts from a learned potential's guess (PET-MAD or PET-OMat) where that lies near the starting structure, and from the starting structure too where the guess goes far. A few collinear magnetic orders are tried wherever a moment survives, and the relaxation keeps the starting symmetry unless such an order lowers it. All this is at 0 K, for perfectly ordered crystals, without zero-point energy, spin–orbit coupling, a Hubbard U or long-range dispersion forces."}, "values": {"volume_Å3_per_atom": 12.13, "density_g_per_cm3": 2.54, "formation_energy_eV_per_atom": -2.954, "band_gap_eV": 5.36, "least_direct_gap_eV": 5.42, "magnetic_order": "none"}, "structure": {"cell": {"a": 9.347, "c": 9.295}, "sites": [["Be", "6f", 0.5, 0, 0.25], ["Al", "4c", "1/3", "2/3", 0.25], ["Si", "12l", 0.1147, 0.3864, 0], ["O", "12l", 0.0739, 0.765, 0], ["O", "24m", 0.1443, 0.4977, 0.1456]], "relaxed_in": "BLYP", "starting_structure": "a measured one from the Crystallography Open Database", "before_relaxation": {"space_group": "P6/mcc", "cell": {"a": 9.208, "c": 9.188}, "sites": [["Be", "6f", 0.5, 0, 0.25], ["Al", "4c", "1/3", "2/3", 0.25], ["Si", "12l", 0.1159, 0.3876, 0], ["O", "12l", 0.0734, 0.7631, 0], ["O", "24m", 0.1456, 0.4985, 0.1453]]}}, "measured": ["Measured at an unlisted temperature: a = 9.208 Å and c = 9.188 Å (Hazen et al., American Mineralogist 71, 977, 1986; COD 9001018). The relaxed volume is 4.2% larger. In the measured cell, the relaxed fractional coordinates put every atom within 0.02 Å of its measured place."], "notes_on_the_results": {"notes": ["Relaxed Be₃Al₂Si₆O₁₈: space group P6/mcc, 58 atoms in the primitive cell, 12.13 Å³ per atom, 2.54 g/cm³", "Neighbours: Be has 4 O at 1.67 Å [BeO₄, with angles of 91, 109 and 131°]. Al has 6 O at 1.94 Å [AlO₆ octahedron, angles 76 to 97°]. Si has 4 O (1 at 1.61, 1 at 1.62 and 2 at 1.64 Å) [SiO₄ tetrahedron]. O1 has 2 Si at 1.61 and 1.62 Å (168° apart). O2 has 1 Si at 1.64 Å, 1 Be at 1.67 Å and 1 Al at 1.94 Å. The shortest Be–Al distance is 2.70 Å, Be–Si 2.97 Å, Si–Si 3.21 Å and Al–Si 3.33 Å.", "Formation energy: −2.954 eV per atom, from hcp Be (space group P6_3/mmc), fcc Al (space group Fm-3m), Si (space group Fd-3m) and O₂ molecules.", "Magnetism: no moments survive from a start with parallel spins.", "Band gap (BLYP): 5.36 eV, indirect, from K to Γ. The least direct gap is 5.42 eV, at Γ."]}, "run_times": {"this_calculation": ["The learned potential PET-MAD, first guess at the structure, which DFT may not use (58 atoms): 14 s on 4 vCPUs (Intel Xeon).", "BLYP single point, 2 runs (58 atoms): 8 s (4×4×4 k-mesh) and 10 s (3×3×3 k-mesh, spin-polarised) on 16 vCPUs (AMD EPYC).", "BLYP relaxation (58 atoms, 3×3×3 k-mesh, 7 steps): 41 s on 16 vCPUs (AMD EPYC).", "BLYP single point with band energies, 3 runs (58 atoms, 3×3×3 k-mesh): from 7 s (bands at 14 k-points) to 17 s (bands at 40 k-points) on 16 vCPUs (AMD EPYC), summing to 32 s.", "Together these used 25 vCPU-minutes."]}}